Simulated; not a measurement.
{"formula": "Zr2Rh3In2", "space_group": "R-3m", "property": "Bader charges", "method": {"name": "r²SCAN, with Bader's analysis of the density", "program": "our DFT code", "known_error": "In our tests on over 100 crystals, our DFT code's and VASP's mean charges of an element differed by 0.01 e in the median, and by about 0.3 e at most, in perchlorates, where our DFT code's match a calculation with all the electrons."}, "notes": ["Sites are numbered by element in the order of the structure's list, and are given only where an element's atoms differ by 0.05 e or more.", "A Bader charge is not an oxidation state: in a salt it's usually smaller, and in an alloy it also counts how the atoms share the space.", "Our own script averages the atoms' charges, and gives any maximum of the density on a bond between two like atoms of a non-metal or metalloid to those atoms.", "Electrons between the atoms, as in an electride, count as an atom's unless the density has a maximum there."], "structure": {"cell": {"a": 4.597, "c": 21.598}, "sites": [["Zr", "6c", 0, 0, 0.3823], ["Rh", "3a", 0, 0, 0], ["Rh", "6c", 0, 0, 0.258], ["In", "6c", 0, 0, 0.1301]], "relaxed_in": "r²SCAN", "starting_structure": "a calculated one from the Alexandria database"}, "values": {"mean_charges_e": {"Zr": 1.67, "Rh": -1.27, "In": 0.25}, "charges_of_unlike_sites_e": {"Rh1": -1.03, "Rh2": -1.4}, "mean_basin_volumes_Å3": {"Zr": 13.7, "Rh": 21.0, "In": 20.7}}, "ground_state": {"method": "r²SCAN", "program": "our DFT code", "energy_above_hull_meV_per_atom": 36, "magnetic_order": "none"}, "run_times": {"this_property": ["Our DFT code, r²SCAN single point with Bader charges (7 atoms, 864 k-points): 35 s on 4 vCPUs (Intel Xeon)."]}}